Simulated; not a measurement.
{"formula": "CrO3", "space_group": "P2_1/c", "property": "orbital make-up of the electronic states", "method": {"name": "r²SCAN+rVV10, with Löwdin's projections of the states", "program": "our DFT code", "known_error": "In our tests on 61 crystals, our DFT code and VASP agreed within 0.05 eV on a centre and 1 point on a share nine times in ten, but another choice of orbitals often changes a share by 10 to 60% of itself, and typically moves a centre by 0.1 eV, or by 0.3 for an early metal's d and 0.7 for a metal's p."}, "notes": ["Our DFT code projects the states on free atoms' orbitals, made orthogonal by Löwdin's method, and our own script averages over energy, so counts and shares are approximate.", "A shell's centre is the mean energy of the middle 80% of its filled states, over all its element's atoms, and its marks are the means around their 10% and 90% points. Its count includes its share of the bonds, so a formally empty shell has one too.", "What a shell has below the lowest energy that is counted, as in the 2s bands of N, O and F, is left out, so its count can be short.", "Energies are from the valence-band top, and states are counted down to −12 eV. A shell may have gaps between its marks, so its centre is a mean and needn't be a level. Weight in a distant band can pull a mark far out, and the centre too.", "The shares of the highest filled and the lowest empty state are means over any states that are degenerate with them. Those within 0.3 eV can differ, since a flatter band nearby can outweigh that state.", "The rest of the states lies in shells that aren't named, such as most elements' outer s, or in no orbital, as between the atoms. Most metals' empty p shells aren't projected on, so their neighbours' counts and shares take in part of that weight.", "The remaining notes are on the crystal's structure and ground state.", "The gap in r²SCAN+rVV10 is typically 20 to 30% too narrow, by our tests."], "structure": {"cell": {"a": 6.289, "b": 4.623, "c": 8.257, "beta": 107.9}, "sites": [["Cr", "4e", 0.1735, 0.0146, 0.2927], ["O", "4e", -0.0034, 0.2426, 0.6502], ["O", "4e", 0.3138, 0.1805, 0.4549], ["O", "4e", 0.3307, 0.6365, 0.7046]], "relaxed_in": "r²SCAN+rVV10", "starting_structure": "a calculated one from the Alexandria database"}, "values": {"filled_shells": {"Cr 3d": {"electrons_per_atom": 3.9, "centre_eV": -3.42, "lower_mark_eV": -4.5, "upper_mark_eV": -2.0}, "O 2p": {"electrons_per_atom": 4.5, "centre_eV": -2.07, "lower_mark_eV": -4.2, "upper_mark_eV": -0.2}}, "shares_within_0.3_eV_of_the_valence_band_top_percent": {"O 2p": 98, "Cr 3d": 1, "the rest": 1}, "shares_within_0.3_eV_of_the_conduction_band_bottom_percent": {"Cr 3d": 66, "O 2p": 29, "the rest": 5}, "shares_of_the_highest_filled_state_percent": {"O 2p": 98, "Cr 3d": 1, "the rest": 1}, "shares_of_the_lowest_empty_state_percent": {"Cr 3d": 69, "O 2p": 26, "the rest": 5}}, "ground_state": {"method": "r²SCAN+rVV10", "program": "our DFT code", "energy_above_hull_meV_per_atom": 78, "magnetic_order": "none"}, "notes_on_the_results": {"notes": ["The remaining notes are on the crystal's structure and ground state.", "Another structure of this formula, one from the Materials Project in space group Ama2, lies 36 meV per atom below the crystal."]}, "run_times": {"this_property": ["Our DFT code, r²SCAN+rVV10 single point with density of states (16 atoms, 120 k-points, 840-point k-mesh for the density of states): 31 s on 16 vCPUs (AMD EPYC)."]}}